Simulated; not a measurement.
{"formula": "NpNi4Hg", "space_group": "F-43m", "property": "Bader charges", "method": {"name": "r²SCAN, with Bader's analysis of the density", "program": "our DFT code", "known_error": "In our tests on over 100 crystals, our DFT code's and VASP's mean charges of an element differed by 0.01 e in the median, and by about 0.3 e at most, in perchlorates, where our DFT code's match a calculation with all the electrons."}, "notes": ["A Bader charge is not an oxidation state: in a salt it's usually smaller, and in an alloy it also counts how the atoms share the space.", "Our own script averages the atoms' charges, and gives any maximum of the density on a bond between two like atoms of a non-metal or metalloid to those atoms.", "Electrons between the atoms, as in an electride, count as an atom's unless the density has a maximum there.", "The values leave out spin–orbit coupling.", "The remaining notes are on the crystal's structure and ground state.", "A partly filled 5f shell has several states in r²SCAN, and a calculation can end in one that is up to 0.1 eV per atom above the lowest, with another gap and another ranking of the magnetic orders. In our tests, r²SCAN's volumes for metals with moments on uranium, plutonium or americium ran from 6% too small to 15% too large.", "The ground state's moments on neptunium are the spins alone, without the orbital moments that spin–orbit coupling brings. The real moments on neptunium, and their order, may be quite different, and in many such metals they vanish.", "DFT can miss strong correlation in the 5f bands of neptunium, so the real states at the Fermi level may be quite different.", "r²SCAN can give a metal moments that are too large, or that the real one lacks, and can choose the wrong order."], "values": {"mean_charges_e": {"Np": 1.4, "Ni": -0.27, "Hg": -0.32}, "mean_basin_volumes_Å3": {"Np": 18.0, "Ni": 12.3, "Hg": 18.7}}, "structure": {"cell": {"a": 7}, "sites": [["Np", "4a", 0, 0, 0], ["Ni", "16e", 0.6243, 0.6243, 0.6243], ["Hg", "4c", 0.25, 0.25, 0.25]], "relaxed_in": "r²SCAN", "starting_structure": "a calculated one from the Alexandria database"}, "ground_state": {"method": "r²SCAN", "program": "our DFT code", "energy_above_hull_meV_per_atom": 0, "magnetic_order": "antiferromagnetic"}, "run_times": {"this_property": ["Our DFT code, r²SCAN single point with Bader charges (12 atoms, 512 k-points, spin-polarised): 97 s on 16 vCPUs (Intel Xeon)."]}}